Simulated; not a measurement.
{"formula": "Y4Ru2Pd", "space_group": "R-3m", "property": "Bader charges", "method": {"name": "r²SCAN, with Bader's analysis of the density", "program": "our DFT code", "known_error": "In our tests on over 100 crystals, our DFT code's and VASP's mean charges of an element differed by 0.01 e in the median, and by about 0.3 e at most, in perchlorates, where our DFT code's match a calculation with all the electrons."}, "notes": ["Sites are numbered by element in the order of the structure's list, and are given only where an element's atoms differ by 0.05 e or more.", "A Bader charge is not an oxidation state: in a salt it's usually smaller, and in an alloy it also counts how the atoms share the space.", "Our own script averages the atoms' charges, and gives any maximum of the density on a bond between two like atoms of a non-metal or metalloid to those atoms.", "Electrons between the atoms, as in an electride, count as an atom's unless the density has a maximum there."], "structure": {"cell": {"a": 4.822, "c": 23.515}, "sites": [["Y", "6c", 0, 0, 0.1275], ["Y", "6c", 0, 0, 0.3781], ["Ru", "6c", 0, 0, 0.2519], ["Pd", "3a", 0, 0, 0]], "relaxed_in": "r²SCAN", "starting_structure": "a calculated one from the Alexandria database"}, "values": {"mean_charges_e": {"Y": 1.46, "Ru": -2.24, "Pd": -1.38}, "charges_of_unlike_sites_e": {"Y1": 1.42, "Y2": 1.5}, "mean_basin_volumes_Å3": {"Y": 16.8, "Ru": 33.2, "Pd": 24.1}}, "ground_state": {"method": "r²SCAN", "program": "our DFT code", "energy_above_hull_meV_per_atom": 61, "magnetic_order": "none"}, "run_times": {"this_property": ["Our DFT code, r²SCAN single point with Bader charges (7 atoms, 500 k-points): 17 s on 4 vCPUs (AMD EPYC)."]}}